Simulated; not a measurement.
{"formula": "K7BiO2", "space_group": "Cmmm", "property": "orbital make-up of the electronic states", "method": {"name": "r²SCAN+rVV10, with Löwdin's projections of the states", "program": "our DFT code", "known_error": "In our tests on 61 crystals, our DFT code and VASP agreed within 0.05 eV on a centre and 1 point on a share nine times in ten, but another choice of orbitals often changes a share by 10 to 60% of itself, and typically moves a centre by 0.1 eV, or by 0.3 for an early metal's d and 0.7 for a metal's p."}, "notes": ["Our DFT code projects the states on free atoms' orbitals, made orthogonal by Löwdin's method, and our own script averages over energy, so counts and shares are approximate.", "A shell's centre is the mean energy of the middle 80% of its filled states, over all its element's atoms, and its marks are the means around their 10% and 90% points. Its count includes its share of the bonds, so a formally empty shell has one too.", "What a shell has below the lowest energy that is counted, as in the 2s bands of N, O and F, is left out, so its count can be short.", "Energies are from the valence-band top, and states are counted down to −12 eV, or −17 for K 3p and Bi 6s. A shell may have gaps between its marks, so its centre is a mean and needn't be a level. Weight in a distant band can pull a mark far out, and the centre too.", "The shares of the highest filled and the lowest empty state are means over any states that are degenerate with them. Those within 0.3 eV can differ, since a flatter band nearby can outweigh that state.", "These states are calculated without spin–orbit coupling, which would split Bi 6p, and could mix or swap the make-up of the band edges.", "The remaining notes are on the crystal's structure and ground state.", "The ground state's two gaps alone don't show whether spin–orbit coupling has inverted the bands.", "Without spin–orbit coupling, the gap in r²SCAN+rVV10 of a compound of Pb, Bi or Po can be far wider than the real one, as it is in PbTe and Bi₂Te₃."], "caution": "Some of these results are doubtful; see the notes after them.", "structure": {"cell": {"a": 8.225, "b": 13.677, "c": 5.428}, "sites": [["K", "2a", 0, 0, 0], ["K", "4j", 0, 0.2016, 0.5], ["K", "8p", 0.1847, 0.3556, 0], ["Bi", "2c", 0.5, 0, 0.5], ["O", "4i", 0, 0.1921, 0]], "relaxed_in": "r²SCAN+rVV10", "starting_structure": "a calculated one from the Alexandria database"}, "values": {"filled_shells": {"K 3p": {"electrons_per_atom": 5.9, "centre_eV": -14.82, "lower_mark_eV": -15.4, "upper_mark_eV": -14.3}, "Bi 6s": {"electrons_per_atom": 1.8, "centre_eV": -9.27, "lower_mark_eV": -9.3, "upper_mark_eV": -9.2}, "Bi 6p": {"electrons_per_atom": 4.6, "centre_eV": -0.66, "lower_mark_eV": -1.1, "upper_mark_eV": -0.2}, "O 2p": {"electrons_per_atom": 5.4, "centre_eV": -1.48, "lower_mark_eV": -1.8, "upper_mark_eV": -1.1}}, "shares_within_0.3_eV_of_the_valence_band_top_percent": {"Bi 6p": 90, "O 2p": 1, "the rest": 8}, "shares_within_0.3_eV_of_the_conduction_band_bottom_percent": {"Bi 6p": 13, "Bi 6s": 6, "O 2p": 2, "the rest": 79}, "shares_of_the_highest_filled_state_percent": {"Bi 6p": 95, "the rest": 5}, "shares_of_the_lowest_empty_state_percent": {"Bi 6s": 7, "the rest": 93}}, "ground_state": {"method": "r²SCAN+rVV10", "program": "our DFT code", "energy_above_hull_meV_per_atom": 54, "magnetic_order": "none"}, "notes_on_the_results": {"notes": ["The highest energy at which K 3p holds most of the states is −14.06 eV, and the next band begins 4.70 eV above that.", "The rest of the states lies in shells that aren't named, such as most elements' outer s, or in no orbital, as between the atoms. At the conduction-band bottom it is so large that the named shells are a poor description. Most metals' empty p shells aren't projected on, so their neighbours' counts and shares take in part of that weight."]}, "run_times": {"this_property": ["Our DFT code, r²SCAN+rVV10 single point with density of states (10 atoms, 175 k-points, 640-point k-mesh for the density of states): 20 s on 16 vCPUs (Intel Xeon)."]}}